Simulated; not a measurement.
{"formula": "MnCr2TiO6", "space_group": "R3", "property": "relaxed structure and formation energy", "method": {"name": "r²SCAN+U (U = 1.7 eV on Mn, 1 eV on Cr and 1.4 eV on Ti)", "program": "dft", "known_error": "On oxides and halides with a U in our tests, it missed measured formation enthalpies by 0.03 eV per atom and volumes by 1% on average. Its competing phases and elements may have used one too. Put on one zero, their energies agreed within 0.13 meV per atom in nine of ten, but about one magnetic run in fifty ended in another state."}, "notes": ["A learned potential took the relaxation's first steps, and DFT finished it. No distortion of lower symmetry was looked for, except any that an order of spins or orbitals brings, so the crystal may be unstable against one.", "The hull is built from a list of measured and predicted phases of these elements, in the same method. Most of those were relaxed by a learned potential and then loosely by DFT, which in a few left the potential's cell as it was.", "The energies of the metals with a U, and of O₂, F₂ and Cl₂, each have a shift that is fitted to measured formation enthalpies.", "A label such as Cr1 counts that element's sites, in the structure's order.", "The formation energy is relative to Mn's fitted energy, Cr's fitted energy, Ti's fitted energy and O₂'s fitted energy.", "Our list of phases has no other structure of this formula, so none was compared.", "In our tests on oxides, the gap in r²SCAN with a U missed measured ones by 0.5 eV on average, and was about as often too wide as too narrow.", "r²SCAN+U can choose the wrong magnetic order, or give one to a crystal that really has none."], "values": {"formation_energy_eV_per_atom": -2.579, "energy_above_hull_meV_per_atom": 48, "band_gap_eV": 2.15, "gap_is_direct": false, "least_direct_gap_eV": 2.32, "density_g_per_cm3": 4.91, "volume_Å3_per_atom": 10.23, "magnetic_order": "ferrimagnetic", "kind_of_order_is_decided_in_this_method": true, "net_moment_μB_per_formula_unit": 1.0, "dimensions_of_bonding": 3, "is_polar": true, "nearest_neighbours_Å": {"Ti–O": 1.91, "Cr–O": 1.96, "Mn–O": 2.05}, "neighbours": {"Mn": "6 O (3 at 2.05 and 3 at 2.31 Å) [MnO₆ octahedron, uneven bonds, angles 75 to 108°]", "Cr1": "6 O (3 at 1.96 and 3 at 2.04 Å) [CrO₆ octahedron, angles 83 to 98°]", "Cr2": "6 O (3 at 2.00 and 3 at 2.01 Å) [CrO₆ octahedron, angles 80 to 96°]", "Ti": "6 O (3 at 1.91 and 3 at 2.06 Å) [TiO₆ octahedron, angles 77 to 105°]", "O1": "1 Ti at 1.91 Å, 2 Cr at 2.01 and 2.04 Å and 1 Mn at 2.31 Å", "O2": "2 Cr at 1.96 and 2.00 Å, 1 Mn at 2.05 Å and 1 Ti at 2.06 Å"}, "shortest_distances_of_other_pairs_Å": {"Cr–Ti": 2.78, "Mn–Cr": 2.9, "Mn–Ti": 3.65, "Cr–Cr": 3.72}, "lowest_mixture_of_other_formulas": [{"formula": "MnCr2O4", "space_group": "Fd-3m", "share_of_atoms": 0.7, "formation_energy_eV_per_atom": -2.337, "structure_is_from": "the Materials Project"}, {"formula": "TiO2", "space_group": "I4_1/amd", "share_of_atoms": 0.3, "formation_energy_eV_per_atom": -3.301, "structure_is_from": "the Materials Project"}], "energy_above_that_mixture_meV_per_atom": 48}, "structure": {"cell": {"a": 5.076, "c": 13.759}, "sites": [["Mn", "3a", 0, 0, 0], ["Cr", "3a", 0, 0, 0.2106], ["Cr", "3a", 0, 0, 0.7111], ["Ti", "3a", 0, 0, 0.5091], ["O", "9b", -0.0028, 0.3162, 0.1197], ["O", "9b", 0.0574, 0.6954, 0.2798]], "relaxed_in": "r²SCAN+U (U = 1.7 eV on Mn, 1 eV on Cr and 1.4 eV on Ti)", "before_relaxation": {"source": "a calculated one from the Alexandria database", "space_group": "R3", "cell": {"a": 5.164, "c": 13.925}, "sites": [["Mn", "3a", 0, 0, 0], ["Cr", "3a", 0, 0, 0.2124], ["Cr", "3a", 0, 0, 0.7129], ["Ti", "3a", 0, 0, 0.5095], ["O", "9b", 0.0011, 0.3177, 0.1207], ["O", "9b", 0.0581, 0.6926, 0.2805]]}}, "notes_on_the_results": {"notes": ["Through its 6 O, Mn shares a face with 1 Cr, edges with 3 Cr, and corners with 3 Cr and 6 Ti. Through its 6 O, Cr1 shares a face with 1 Mn, edges with 3 Ti, and corners with 3 Mn and 6 Cr (Cr–O–Cr 133 to 140°). Through its 6 O, Cr2 shares a face with 1 Ti, edges with 3 Mn, and corners with 6 Cr (Cr–O–Cr 133 to 140°) and 3 Ti. Through its 6 O, Ti shares a face with 1 Cr, edges with 3 Cr, and corners with 6 Mn and 3 Cr.", "The TiO₂ in the mixture lies 8 meV per atom below its usual form, which is in space group P4_2/mnm (COD 9001681).", "Occupations of the d shells' natural orbitals, out of 1 for each spin, with U = 1 eV on Cr and 1.7 eV on Mn and 1.4 eV on Ti: Mn, majority 0.99 × 3, 0.98 × 2 and minority 0.10 × 2, 0.04, 0.03 × 2; Cr1, majority 0.98 × 2, 0.97, 0.31 × 2 and minority 0.24 × 2, 0.10 × 2, 0.09; Cr2, majority 0.98 × 3, 0.31 × 2 and minority 0.23 × 2, 0.10, 0.08 × 2; Ti, majority 0.29 × 2, 0.18, 0.17 × 2 and minority 0.29 × 2, 0.17, 0.16 × 2.", "The band gap runs from the top of the valence bands at a point near k = (0, 0, 0.62) in the minority spin to the bottom of the conduction bands at a point near k = (0.04, 0.27, 1.1) in the other. The least direct gap within one spin lies at the zone-boundary point k = (0, 0.5, 1). Here k is in the reciprocal axes of the conventional cell."]}, "run_times": {"relaxation_and_ground_state": ["The learned potential PET-OMat, first guess at the structure, which DFT may not use (10 atoms): 9 s on 4 vCPUs (Intel Xeon).", "r²SCAN+U single point, 11 runs (spin-polarised): from 8 s (10 atoms, 98 k-points, light settings) to 15 s (20 atoms, 49 k-points, light settings) on 4 vCPUs (AMD EPYC), summing to 2.1 min.", "r²SCAN+U single point, 10 runs (spin-polarised): from 10 s (20 atoms, 54 k-points, light settings) to 18 s (20 atoms, 64 k-points, light settings) on 16 vCPUs (AMD EPYC), summing to 2.2 min.", "r²SCAN+U relaxation, 2 runs (10 atoms, 98 k-points, spin-polarised, 6 steps): 10 to 11 s each on 16 vCPUs (AMD EPYC).", "r²SCAN+U single point with band energies, 3 runs (10 atoms, 432 k-points, spin-polarised): from 12 s (bands at 22 k-points) to 14 s (bands at 93 k-points) on 16 vCPUs (AMD EPYC), summing to 39 s.", "Together these used 61 vCPU-minutes."]}}